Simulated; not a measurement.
{"material": "amorphous SiO₂/largely crystalline HfO₂ with an oxide layer of 75% Y and 25% Eu", "family": "dipole layers between amorphous silica and largely crystalline hafnia", "design": {"dopant": "Y", "codopant": "Eu", "share": 25}, "added_cations_1e14_per_cm2": {"Eu": 1.81, "Y": 5.44}, "method": "Learned potentials made this structure. NEP89 quenched the two films, and PET-MAD relaxed them, and then, with every mass set to 25 u, melted the middle of the stack at 5000 K, held it at 3200 K for 4.5 ps, cooled it to 1400 K in 9 ps and then to 100 K, and relaxed it. r²SCAN in VASP at 420 eV (PAW, Γ point, dipole correction) then relaxed it for up to 12 steps, towards 0.12 eV/Å. Atoms tagged 0 stayed where the potentials put them, and those tagged 2 moved as one body. A threshold shift is the vacuum step of a blank, which is the same stack with a layer of HfO₂, less this stack's. The learned potential is poor for open 4f shells, so it melted Y in place of Eu, and only the DFT relaxation tells the two apart. There Eu is trivalent, with its 4f electrons held in the core, so their levels are left out of the gap. Our DFT code has no PAW file of Eu, Gd or Yb with 4f in the core, so VASP calculated these cells. The undoped ones are our DFT code's.", "check_against_measurements": "This method missed its check: for six elements, differences between mean shifts were 0.32 V off, where 0.25 was allowed and predicting no change gives 0.44. That supports a large change's direction, and not its size. The other quantities are unchecked. No measured shift was compared for Eu. Measured with Y alone, in other stacks: −0.14 V for 0.1 nm of its oxide, and −0.22 V for 0.7 nm (Zheng et al., IEEE Transactions on Electron Devices, 2022).", "limits": "There is no silicon channel, gate metal or fixed charge, and the layer was put at the interface by hand. The potentials have no explicit long-range electrostatics. PET-MAD's energies favour large dipoles more than r²SCAN's do, so it probably exaggerates differences between layers. The slab's free faces can set its gap. The melt's height is fixed by an assumed volume for each oxide, which the added thickness mostly repeats.", "note": "This is one small glass. Its step scatters from glass to glass by 0.6 to 1.2 V, depending on the layer, so only the mean of many is a prediction. A state's shares are of its weight inside VASP's PAW spheres, and another division would give other shares.", "zero_of_the_shifts": "The blank only adds HfO₂ to HfO₂, which should shift nothing, yet its vacuum step lies 0.26 ± 0.05 V from that of the stack with no layer, for an unknown cause. So the zero of these shifts is unsure by about that much, and those from the blank were mostly more negative than the measured ones.", "threshold_shift_of_all_cells_V": {"mean": -0.601, "standard_error": 0.073, "cells": 128, "mean_from_the_stack_with_no_layer": -0.336}, "r2SCAN": {"vacuum_step_hafnia_less_silica_eV": -0.791, "slab_gap_eV": 4.023, "highest_filled_state_shares": {"Si": 0.0, "O": 0.94, "Hf": 0.06, "Y": 0.0, "Eu": 0.0}, "lowest_empty_state_shares": {"Si": 0.0, "O": 0.13, "Hf": 0.86, "Y": 0.01, "Eu": 0.01}, "threshold_shift_V": -1.061, "largest_force_left_eV_per_angstrom": 0.064, "dopants": {"Eu": {"effective_coordination_number": 6.39, "oxygen_bond_angstrom": 2.389, "share_of_its_oxygens_on_Si": 0.5, "share_of_its_oxygens_on_Hf": 0.57}, "Y": {"effective_coordination_number": 5.54, "oxygen_bond_angstrom": 2.288, "share_of_its_oxygens_on_Si": 0.41, "share_of_its_oxygens_on_Hf": 0.63}}, "Si_O_Si_bridges": 40, "oxygens_on_one_Si": 16, "O_O_bonds": 0}, "structure_from_the_learned_potentials": {"cell_angstrom": [10.5, 10.5, 29.0], "elements": "Si Si Si O O O O O Si O O O O O O O O O Si O Si O O O Si O O O O O Si O Si O O Si Si O Si Si Si O O O Si O O O Si O O Si O Si Si O O O O O O O O Si O O O Si Si O Si Si Hf O O Hf Hf O Hf O O O O O O Hf O Hf O Hf Hf O O Hf Hf O O O O Hf O O Hf O O O O Hf Hf Hf O Hf O O O O O Hf O O O O O Hf O Hf Hf O Hf O O O Hf O Hf O O O O O Hf O O O O O Y O Eu O O Y Y O Y O O O O Y Eu O Y O", "tags": "10100011001001011011010010101011010110001111011001101101000110010101100012212221222112122222121212221112112111221111212111212122111122222121112111111111111111111111", "positions_angstrom": [[5.116, 9.469, 10.576], [5.356, 6.507, 5.853], [5.537, 1.581, 9.191], [4.18, 5.397, 5.692], [1.628, 4.806, 5.62], [1.114, 8.47, 7.787], [4.92, 2.414, 10.45], [5.285, 4.315, 12.289], [8.049, 5.33, 6.064], [6.78, 2.412, 8.517], [9.398, 7.826, 16.438], [6.089, 2.103, 6.001], [2.906, 4.525, 7.916], [3.71, 2.281, 12.876], [0.042, 10.028, 5.988], [0.961, 4.961, 14.643], [7.788, 3.272, 15.794], [6.75, 5.894, 5.259], [2.874, 5.603, 9.14], [5.349, 9.518, 12.197], [1.043, 8.726, 6.194], [5.507, 8.096, 9.769], [2.514, 9.02, 5.635], [9.442, 9.755, 8.321], [0.471, 1.75, 9.542], [4.476, 9.098, 7.539], [3.524, 9.614, 10.264], [7.927, 3.803, 6.573], [2.159, 9.746, 12.423], [8.487, 1.21, 6.77], [0.33, 4.712, 10.428], [1.712, 0.952, 10.217], [0.017, 8.71, 8.945], [8.941, 2.798, 12.76], [3.513, 2.834, 5.979], [3.888, 2.266, 14.523], [9.886, 9.333, 16.845], [0.571, 7.324, 5.534], [4.574, 1.642, 6.352], [4.758, 7.742, 8.373], [5.07, 2.658, 12.037], [0.844, 3.288, 9.882], [5.948, 0.157, 9.84], [0.076, 0.868, 12.791], [0.358, 5.767, 5.973], [9.594, 1.483, 10.387], [0.796, 9.085, 10.31], [5.62, 6.753, 7.435], [9.351, 6.058, 8.499], [1.447, 5.772, 9.911], [9.365, 4.994, 9.746], [4.083, 9.208, 5.958], [3.899, 5.181, 10.324], [1.299, 5.659, 13.176], [9.804, 0.37, 7.192], [9.597, 7.441, 9.274], [4.896, 7.964, 5.234], [0.142, 5.61, 7.594], [4.504, 1.344, 7.957], [8.157, 0.182, 12.184], [0.319, 4.806, 12.086], [0.369, 1.413, 7.897], [4.37, 0.25, 5.534], [4.085, 5.425, 11.924], [9.456, 5.36, 5.238], [2.743, 4.971, 12.767], [3.315, 7.041, 8.539], [2.062, 9.994, 10.834], [9.213, 1.373, 11.992], [8.207, 6.273, 7.385], [3.06, 4.377, 6.293], [7.349, 2.369, 6.981], [7.85, 7.229, 15.218], [9.942, 5.165, 23.71], [6.445, 7.972, 23.766], [8.658, 1.383, 16.212], [1.195, 9.123, 23.335], [9.944, 10.415, 23.711], [8.193, 3.873, 23.339], [6.538, 1.238, 20.149], [1.194, 7.654, 21.944], [1.192, 5.129, 21.752], [2.942, 5.166, 23.706], [0.711, 9.143, 17.724], [4.909, 3.329, 15.235], [2.944, 1.29, 22.236], [8.822, 10.318, 17.622], [8.196, 9.122, 23.339], [6.441, 2.723, 23.766], [6.443, 1.286, 22.241], [1.193, 3.874, 23.334], [8.191, 2.402, 21.953], [5.831, 8.395, 14.842], [2.944, 6.54, 22.236], [8.34, 3.51, 19.693], [4.702, 10.379, 21.753], [6.987, 7.334, 17.255], [2.945, 7.976, 23.761], [4.699, 5.13, 21.754], [4.694, 3.873, 23.336], [1.899, 8.993, 15.093], [1.107, 3.953, 17.793], [2.104, 8.061, 16.796], [8.194, 7.652, 21.95], [8.743, 5.586, 14.644], [8.153, 2.185, 18.186], [8.193, 5.126, 21.756], [7.983, 6.965, 19.012], [3.86, 0.344, 16.9], [5.162, 7.107, 16.318], [4.696, 7.654, 21.948], [9.941, 1.287, 22.239], [2.846, 6.303, 20.036], [10.253, 3.812, 19.885], [10.191, 2.557, 15.628], [6.361, 6.443, 20.038], [8.193, 10.377, 21.756], [4.714, 2.152, 19.678], [6.443, 5.164, 23.713], [9.828, 1.218, 20.092], [3.412, 3.71, 19.401], [8.275, 4.916, 18.197], [1.192, 10.379, 21.752], [6.9, 9.998, 13.542], [9.947, 7.975, 23.762], [8.196, 0.223, 19.572], [4.697, 9.123, 23.337], [1.191, 2.402, 21.945], [1.018, 5.432, 19.411], [6.076, 3.795, 19.441], [8.004, 8.811, 19.511], [9.911, 6.532, 19.878], [6.445, 6.537, 22.24], [4.694, 2.404, 21.947], [9.943, 6.538, 22.238], [6.444, 10.413, 23.715], [2.945, 10.416, 23.705], [3.035, 1.231, 20.134], [2.942, 2.726, 23.76], [3.322, 6.752, 15.518], [4.591, 5.354, 19.639], [9.978, 10.279, 15.51], [9.944, 2.725, 23.763], [2.236, 1.038, 17.479], [6.274, 2.039, 12.872], [3.952, 8.798, 17.255], [9.737, 4.557, 16.347], [2.447, 2.756, 15.067], [2.648, 4.663, 16.293], [4.423, 6.891, 12.374], [4.622, 5.471, 17.576], [1.265, 2.072, 19.155], [7.177, 3.936, 13.833], [8.348, 8.566, 13.813], [0.669, 2.762, 13.74], [7.244, 0.586, 15.136], [1.421, 6.327, 17.528], [4.154, 0.711, 14.975], [1.255, 7.237, 13.123], [0.236, 9.268, 13.62], [3.566, 8.416, 13.561], [5.071, 1.691, 17.75], [6.171, 3.772, 17.081], [6.253, 5.742, 15.304]]}, "structure_after_r2SCAN": {"cell_angstrom": [10.5, 10.5, 29.0], "elements": "Si Si Si O O O O O Si O O O O O O O O O Si O Si O O O Si O O O O O Si O Si O O Si Si O Si Si Si O O O Si O O O Si O O Si O Si Si O O O O O O O O Si O O O Si Si O Si Si Hf O O Hf Hf O Hf O O O O O O Hf O Hf O Hf Hf O O Hf Hf O O O O Hf O O Hf O O O O Hf Hf Hf O Hf O O O O O Hf O O O O O Hf O Hf Hf O Hf O O O Hf O Hf O O O O O Hf O O O O O Y O Eu O O Y Y O Y O O O O Y Eu O Y O", "tags": "10100011001001011011010010101011010110001111011001101101000110010101100012212221222112122222121212221112112111221111212111212122111122222121112111111111111111111111", "positions_angstrom": [[5.117, 9.475, 10.503], [5.356, 6.507, 5.853], [5.547, 1.572, 9.163], [4.18, 5.397, 5.692], [1.628, 4.806, 5.62], [1.114, 8.47, 7.787], [4.894, 2.414, 10.367], [5.288, 4.262, 12.216], [8.049, 5.33, 6.064], [6.78, 2.412, 8.517], [9.465, 7.702, 16.056], [6.089, 2.103, 6.001], [2.906, 4.525, 7.916], [3.697, 2.172, 12.699], [0.042, 10.028, 5.988], [0.996, 4.811, 14.531], [7.802, 3.14, 15.517], [6.75, 5.894, 5.259], [2.873, 5.6, 9.129], [5.325, 9.518, 12.109], [1.043, 8.726, 6.194], [5.529, 8.088, 9.747], [2.514, 9.02, 5.635], [9.442, 9.755, 8.321], [0.493, 1.753, 9.502], [4.476, 9.098, 7.539], [3.528, 9.625, 10.181], [7.927, 3.803, 6.573], [2.179, 9.758, 12.368], [8.487, 1.21, 6.77], [0.332, 4.699, 10.383], [1.737, 0.982, 10.197], [0.017, 8.71, 8.945], [8.949, 2.722, 12.527], [3.513, 2.834, 5.979], [3.821, 2.025, 14.333], [9.939, 9.17, 16.592], [0.571, 7.324, 5.534], [4.574, 1.642, 6.352], [4.758, 7.742, 8.373], [5.072, 2.618, 11.947], [0.852, 3.289, 9.828], [5.973, 0.145, 9.778], [-0.005, 0.728, 12.621], [0.358, 5.767, 5.973], [9.584, 1.432, 10.237], [0.802, 9.106, 10.296], [5.62, 6.753, 7.435], [9.351, 6.058, 8.499], [1.441, 5.776, 9.889], [9.351, 4.987, 9.737], [4.083, 9.208, 5.958], [3.91, 5.139, 10.27], [1.328, 5.571, 13.111], [9.804, 0.37, 7.192], [9.603, 7.437, 9.279], [4.896, 7.964, 5.234], [0.142, 5.61, 7.594], [4.504, 1.344, 7.957], [8.052, 0.124, 11.959], [0.338, 4.734, 12.026], [0.369, 1.413, 7.897], [4.37, 0.25, 5.534], [4.115, 5.384, 11.863], [9.456, 5.36, 5.238], [2.778, 4.918, 12.694], [3.315, 7.041, 8.539], [2.082, 10.015, 10.787], [9.158, 1.265, 11.815], [8.207, 6.273, 7.385], [3.06, 4.377, 6.293], [7.349, 2.369, 6.981], [7.878, 7.101, 14.91], [9.898, 4.827, 23.333], [6.402, 7.634, 23.388], [8.698, 1.246, 15.975], [1.152, 8.785, 22.957], [9.9, 10.077, 23.334], [8.149, 3.534, 22.962], [6.464, 0.908, 19.798], [1.15, 7.315, 21.567], [1.148, 4.791, 21.375], [2.899, 4.827, 23.328], [0.714, 8.908, 17.525], [4.751, 3.093, 15.156], [2.9, 0.951, 21.858], [8.836, 10.127, 17.335], [8.152, 8.784, 22.962], [6.397, 2.384, 23.389], [6.399, 0.948, 21.864], [1.149, 3.535, 22.957], [8.148, 2.064, 21.575], [5.87, 8.319, 14.662], [2.901, 6.201, 21.859], [8.296, 3.29, 19.43], [4.658, 10.04, 21.376], [7.069, 7.057, 16.922], [2.901, 7.637, 23.384], [4.655, 4.791, 21.377], [4.65, 3.535, 22.959], [1.933, 8.869, 15.014], [1.018, 3.672, 17.564], [2.108, 7.778, 16.622], [8.151, 7.314, 21.573], [8.807, 5.473, 14.365], [8.089, 1.97, 17.89], [8.149, 4.788, 21.378], [7.958, 6.692, 18.726], [3.809, 0.03, 16.604], [5.21, 6.875, 16.03], [4.652, 7.315, 21.57], [9.898, 0.949, 21.861], [2.827, 5.936, 19.694], [10.198, 3.504, 19.627], [10.178, 2.444, 15.365], [6.325, 6.16, 19.702], [8.149, 10.039, 21.379], [4.683, 1.852, 19.317], [6.399, 4.825, 23.336], [9.795, 0.886, 19.749], [3.479, 3.426, 18.796], [8.252, 4.676, 17.941], [1.148, 10.04, 21.375], [6.913, 9.887, 13.383], [9.903, 7.636, 23.385], [8.138, -0.054, 19.238], [4.654, 8.785, 22.959], [1.148, 2.064, 21.568], [0.959, 5.117, 19.129], [6.061, 3.484, 19.199], [7.955, 8.546, 19.118], [9.858, 6.227, 19.587], [6.401, 6.198, 21.862], [4.65, 2.066, 21.569], [9.899, 6.2, 21.86], [6.4, 10.075, 23.338], [2.901, 10.078, 23.327], [2.991, 0.994, 19.794], [2.898, 2.387, 23.383], [3.326, 6.543, 15.359], [4.598, 5.057, 19.289], [10.057, 10.189, 15.305], [9.9, 2.386, 23.386], [2.226, 0.798, 17.173], [6.282, 1.996, 12.76], [3.954, 8.53, 17.056], [9.763, 4.438, 16.11], [2.356, 2.457, 14.84], [2.719, 4.332, 16.165], [4.474, 6.857, 12.258], [4.781, 5.25, 17.27], [1.18, 1.747, 18.837], [7.281, 3.909, 13.564], [8.371, 8.488, 13.557], [0.652, 2.644, 13.495], [7.266, 0.464, 14.948], [1.327, 6.056, 17.294], [4.144, 0.45, 14.683], [1.242, 7.145, 13.027], [0.251, 9.144, 13.467], [3.626, 8.42, 13.483], [5.083, 1.306, 17.438], [6.186, 3.404, 16.84], [6.256, 5.661, 14.847]]}, "run_times": ["melt and quench of 2 cells with the learned potential PET-MAD, 64 runs (164 atoms): 2,312 to 5,777 s each on 4 vCPUs (AMD EPYC, Intel Xeon).", "r²SCAN relaxation in VASP, 128 runs (164 atoms): 1,114 to 4,416 s each on 16 vCPUs (AMD EPYC, Intel Xeon).", "HSE06 single point in VASP, 4 runs (164 atoms): 1,417 to 2,151 s each on 16 vCPUs (AMD EPYC)."]}